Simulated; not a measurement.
{"formula": "Mg17RhZn11", "space_group": "Cm", "property": "plasma frequency and Fermi velocity", "method": {"name": "r²SCAN", "program": "The DFT code and BoltzTraP2 26.3.1", "known_error": "In our tests on 28 metals, its plasma frequencies missed the measured ones by 13% in the median and were mostly too high, most of all in the magnets Fe and FeSn, at 1.7 and 2.6 times the measured."}, "notes": ["BoltzTraP2 interpolated the bands from 7216 irreducible k-points. The sums over the Fermi surface are at 300 K, without spin–orbit coupling. The plasma frequency is Drude's, unscreened. All electrons are taken to have one mean free path λ, which isn't calculated. Correlations that make electrons heavier are left out."], "caution": "The crystal's structure or ground state is in some doubt; see the notes after the results.", "values": {"plasma_frequency_eV": 4.06, "rms_fermi_velocity_1e5_m_per_s": 6.23, "resistivity_times_mean_free_path_1e-16_ohm_m2": 19.6, "lowest_plasma_frequency_eV": 3.98, "highest_plasma_frequency_eV": 4.17, "resistivity_times_mean_free_path_along_best_axis_1e-16_ohm_m2": 18.4, "resistivity_times_mean_free_path_along_worst_axis_1e-16_ohm_m2": 20.6}, "structure": {"cell": {"a": 10.133, "b": 14.35, "c": 8.742, "beta": 124.97}, "sites": [["Mg", "2a", 0, 0, 0], ["Mg", "2a", -0.0074, 0, 0.3724], ["Mg", "2a", 0.3219, 0, 0.0669], ["Mg", "2a", 0.3355, 0, 0.7233], ["Mg", "2a", 0.7271, 0, 0.4251], ["Mg", "4b", 0.0041, 0.3338, 0.7219], ["Mg", "4b", 0.124, 0.1994, 0.0334], ["Mg", "4b", 0.2835, 0.362, 0.7149], ["Mg", "4b", 0.319, 0.2999, 0.4058], ["Mg", "4b", 0.3675, 0.3476, 0.1008], ["Mg", "4b", 0.4879, 0.1622, 0.309], ["Rh", "2a", 0.6871, 0, 0.8917], ["Zn", "2a", 0.5164, 0, 0.5373], ["Zn", "4b", 0.0958, 0.4083, 0.077], ["Zn", "4b", 0.0548, 0.0899, 0.7156], ["Zn", "4b", 0.1508, 0.1817, 0.5309], ["Zn", "4b", 0.2395, 0.0924, 0.3488], ["Zn", "4b", 0.3284, 0.1837, 0.9011]], "relaxed_in": "r²SCAN", "starting_structure": "a calculated one from the Alexandria database"}, "ground_state": {"method": "r²SCAN", "program": "dft", "energy_above_hull_meV_per_atom": 29, "magnetic_order": "none"}, "notes_on_the_results": {"notes": ["The plasma frequency is 4.17 eV along c, 4.03 along b and 3.98 normal to the bc plane, with a root mean square of 4.06. On their own k-mesh, these sums have 0.29 states per eV and atom at the Fermi level.", "The resistivity times λ is 18.4 × 10⁻¹⁶ Ω m² at 2° from c, 19.8 along b and 20.6 at 2° from the normal to the bc plane, with a harmonic mean of 19.6.", "The remaining notes are on the crystal's structure and ground state.", "The crystal's relaxation moved far from the starting structure."]}, "run_times": {"this_property": ["r²SCAN single point with band energies, 19 runs (29 atoms, 96 k-points): from 25 s (bands at 52 k-points) to 9.2 min (bands at 1,031 k-points) on 16 vCPUs, summing to 96 min.", "BoltzTraP2, band interpolation and Boltzmann transport, 5 runs (29 atoms): from 4 s (15 bands, 52 irreducible k-points) to 27 s (16 bands, 2,373 irreducible k-points) on 4 vCPUs (AMD EPYC), summing to 48 s.", "BoltzTraP2, band interpolation and Boltzmann transport (29 atoms, 16 bands, 7,216 irreducible k-points): 2.5 min on 32 vCPUs (AMD EPYC).", "Together these used 27 vCPU-hours."]}}